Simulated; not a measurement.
{"series": "The ions of IrCp(CO)ₙ, in the gas", "what_changes": "the number of CO ligands, n", "about": "These values are gathered from the members' own records, and the series may have further members that aren't given here. A pair of members is compared in the methods that have both. The methods disagree on it if two put it in opposite orders, each by more than any stated margin, and it's otherwise too close to tell if one is within that margin. Signs are counted likewise. A percentage is null where the mean size is within the margin. Agreement between methods doesn't show that they're right.", "quantities": [{"quantity": "the vertical ionisation energy, in eV", "methods_and_checks": ["Single points in PySCF, in a triple-zeta basis with diffuse functions (quadruple zeta for CCSD(T)), on ωB97X-D3(BJ) structures, with a shared spin–orbit shift and, unless the value is vertical, zero-point energy. A member may never have been made. The check that follows covers only the members that are marked as within it. On 24 measured vertical ionisation energies of transition metals' compounds (d⁰ and d¹⁰ halides and oxides, metallocenes and two carbonyls), ωB97M-V is off by a mean of 0.22 eV (2.3%), which passes the limit of 5% that was set beforehand, as do its trends."], "members": [{"member": "IrCp", "ωB97M-V": 6.54, "PBE0-D3(BJ)": 6.58, "r²SCAN-D4": 6.65, "B2GP-PLYP-D3(BJ)": 6.5, "CCSD(T)": 6.52}, {"member": "IrCp(CO)", "note": "The singlet of IrCp(CO) lies too close to its triplet to be sure of its spin.", "ωB97M-V": 7.14, "PBE0-D3(BJ)": 7.18, "r²SCAN-D4": 7.27, "B2GP-PLYP-D3(BJ)": 7.12, "CCSD(T)": 7.17}, {"member": "IrCp(CO)2", "ωB97M-V": 7.66, "PBE0-D3(BJ)": 7.66, "r²SCAN-D4": 7.63, "B2GP-PLYP-D3(BJ)": 7.72}], "agreement": {"margin": 0.05, "all methods": {"on_each_member's_sign": {"agree": 3, "disagree": 0}, "on_each_pair's_order": {"agree": 3, "disagree": 0}}, "PBE0-D3(BJ) against ωB97M-V": {"on_each_member's_sign": {"agree": 3, "disagree": 0}, "on_each_pair's_order": {"agree": 3, "disagree": 0}, "mean_difference": 0.0267, "mean_absolute_difference_as_percent_of_the_mean_size": 0.4, "mean_absolute_difference_in_changes_between_members_as_percent_of_their_mean_size": 3.6}, "r²SCAN-D4 against ωB97M-V": {"on_each_member's_sign": {"agree": 3, "disagree": 0}, "on_each_pair's_order": {"agree": 3, "disagree": 0}, "mean_difference": 0.07, "mean_absolute_difference_as_percent_of_the_mean_size": 1.3, "mean_absolute_difference_in_changes_between_members_as_percent_of_their_mean_size": 14.3}, "B2GP-PLYP-D3(BJ) against ωB97M-V": {"on_each_member's_sign": {"agree": 3, "disagree": 0}, "on_each_pair's_order": {"agree": 3, "disagree": 0}, "mean_difference": 0.0, "mean_absolute_difference_as_percent_of_the_mean_size": 0.6, "mean_absolute_difference_in_changes_between_members_as_percent_of_their_mean_size": 8.9}, "CCSD(T) against ωB97M-V": {"on_each_member's_sign": {"agree": 2, "disagree": 0}, "on_each_pair's_order": {"agree": 1, "disagree": 0}, "mean_difference": 0.005, "mean_absolute_difference_as_percent_of_the_mean_size": 0.4, "mean_absolute_difference_in_changes_between_members_as_percent_of_their_mean_size": 8.3}}}, {"quantity": "the adiabatic ionisation energy, in eV", "methods_and_checks": ["Single points in PySCF, in a triple-zeta basis with diffuse functions (quadruple zeta for CCSD(T)), on ωB97X-D3(BJ) structures, with a shared spin–orbit shift and, unless the value is vertical, zero-point energy. A member may never have been made. Each ion has the lowest form that any start reached. Other isomers weren't searched for, and may lie lower. The check that follows covers only the members that are marked as within it. On 23 measured adiabatic ionisation energies of transition metals' compounds (small oxides, carbonyls, Cp compounds and three monofluorides), ωB97M-V is off by a mean of 0.22 eV (2.9%), which passes the limit of 5% that was set beforehand, as do its trends."], "members": [{"member": "IrCp", "ωB97M-V": 6.4, "PBE0-D3(BJ)": 6.44, "r²SCAN-D4": 6.6, "B2GP-PLYP-D3(BJ)": 6.35, "CCSD(T)": 6.43}, {"member": "IrCp(CO)", "note": "The singlet of IrCp(CO) lies too close to its triplet to be sure of its spin.", "ωB97M-V": 6.87, "PBE0-D3(BJ)": 6.94, "r²SCAN-D4": 7.08, "B2GP-PLYP-D3(BJ)": 6.89, "CCSD(T)": 6.94}, {"member": "IrCp(CO)2", "ωB97M-V": 7.36, "PBE0-D3(BJ)": 7.45, "r²SCAN-D4": 7.49, "B2GP-PLYP-D3(BJ)": 7.56}], "agreement": {"margin": 0.05, "all methods": {"on_each_member's_sign": {"agree": 3, "disagree": 0}, "on_each_pair's_order": {"agree": 3, "disagree": 0}}, "PBE0-D3(BJ) against ωB97M-V": {"on_each_member's_sign": {"agree": 3, "disagree": 0}, "on_each_pair's_order": {"agree": 3, "disagree": 0}, "mean_difference": 0.0667, "mean_absolute_difference_as_percent_of_the_mean_size": 1.0, "mean_absolute_difference_in_changes_between_members_as_percent_of_their_mean_size": 5.2}, "r²SCAN-D4 against ωB97M-V": {"on_each_member's_sign": {"agree": 3, "disagree": 0}, "on_each_pair's_order": {"agree": 3, "disagree": 0}, "mean_difference": 0.18, "mean_absolute_difference_as_percent_of_the_mean_size": 2.6, "mean_absolute_difference_in_changes_between_members_as_percent_of_their_mean_size": 8.3}, "B2GP-PLYP-D3(BJ) against ωB97M-V": {"on_each_member's_sign": {"agree": 3, "disagree": 0}, "on_each_pair's_order": {"agree": 3, "disagree": 0}, "mean_difference": 0.0567, "mean_absolute_difference_as_percent_of_the_mean_size": 1.3, "mean_absolute_difference_in_changes_between_members_as_percent_of_their_mean_size": 26.0}, "CCSD(T) against ωB97M-V": {"on_each_member's_sign": {"agree": 2, "disagree": 0}, "on_each_pair's_order": {"agree": 1, "disagree": 0}, "mean_difference": 0.05, "mean_absolute_difference_as_percent_of_the_mean_size": 0.8, "mean_absolute_difference_in_changes_between_members_as_percent_of_their_mean_size": 8.5}}}, {"quantity": "the adiabatic electron affinity, in eV", "methods_and_checks": ["Single points in PySCF, in a triple-zeta basis with diffuse functions (quadruple zeta for CCSD(T)), on ωB97X-D3(BJ) structures, with a shared spin–orbit shift and, unless the value is vertical, zero-point energy. A member may never have been made. Each ion has the lowest form that any start reached. Other isomers weren't searched for, and may lie lower. The check that follows covers only the members that are marked as within it. On 36 measured adiabatic electron affinities of transition metals' compounds (mostly oxides and carbonyls, with only two halides), ωB97M-V is off by a mean of 0.20 eV (9.8%), which passes the limit of 12% that was set beforehand, as do its trends."], "members": [{"member": "IrCp", "ωB97M-V": 1.08, "PBE0-D3(BJ)": 1.11, "r²SCAN-D4": 1.21, "B2GP-PLYP-D3(BJ)": 1.13, "CCSD(T)": 1.26}, {"member": "IrCp(CO)", "note": "The singlet of IrCp(CO) lies too close to its triplet to be sure of its spin.", "ωB97M-V": 1.53, "PBE0-D3(BJ)": 1.56, "r²SCAN-D4": 1.61, "B2GP-PLYP-D3(BJ)": 1.81, "CCSD(T)": 1.72}, {"member": "IrCp(CO)2", "ωB97M-V": 0.08, "PBE0-D3(BJ)": 0.25, "r²SCAN-D4": 0.46, "B2GP-PLYP-D3(BJ)": 0.34}], "agreement": {"margin": 0.05, "all methods": {"on_each_member's_sign": {"agree": 3, "disagree": 0}, "on_each_pair's_order": {"agree": 3, "disagree": 0}}, "PBE0-D3(BJ) against ωB97M-V": {"on_each_member's_sign": {"agree": 3, "disagree": 0}, "on_each_pair's_order": {"agree": 3, "disagree": 0}, "mean_difference": 0.0767, "mean_absolute_difference_as_percent_of_the_mean_size": 8.6, "mean_absolute_difference_in_changes_between_members_as_percent_of_their_mean_size": 9.7}, "r²SCAN-D4 against ωB97M-V": {"on_each_member's_sign": {"agree": 3, "disagree": 0}, "on_each_pair's_order": {"agree": 3, "disagree": 0}, "mean_difference": 0.197, "mean_absolute_difference_as_percent_of_the_mean_size": 21.9, "mean_absolute_difference_in_changes_between_members_as_percent_of_their_mean_size": 20.7}, "B2GP-PLYP-D3(BJ) against ωB97M-V": {"on_each_member's_sign": {"agree": 3, "disagree": 0}, "on_each_pair's_order": {"agree": 3, "disagree": 0}, "mean_difference": 0.197, "mean_absolute_difference_as_percent_of_the_mean_size": 21.9, "mean_absolute_difference_in_changes_between_members_as_percent_of_their_mean_size": 15.9}, "CCSD(T) against ωB97M-V": {"on_each_member's_sign": {"agree": 2, "disagree": 0}, "on_each_pair's_order": {"agree": 1, "disagree": 0}, "mean_difference": 0.185, "mean_absolute_difference_as_percent_of_the_mean_size": 14.2, "mean_absolute_difference_in_changes_between_members_as_percent_of_their_mean_size": 2.2}}}, {"quantity": "the peak of the total cross section for ionisation by electrons, in Å²", "methods_and_checks": ["The binary-encounter-Bethe (BEB) model, on PySCF's Hartree–Fock orbitals with its threshold moved to DFT's ionisation energy, or on G₀W₀'s levels from ωB97X-D3(BJ). Both have core potentials beyond Ne. On 1 measured peak cross section of a transition metal's compound, BEB on Hartree–Fock's levels is off by 0.30 Å² (2.0%), but that is too few to judge."], "members": [{"member": "IrCp", "BEB on Hartree–Fock's levels": 17.6, "BEB on G₀W₀'s levels": 21.4}, {"member": "IrCp(CO)", "note": "The singlet of IrCp(CO) lies too close to its triplet to be sure of its spin.", "BEB on Hartree–Fock's levels": 18.7, "BEB on G₀W₀'s levels": 22.3}, {"member": "IrCp(CO)2", "BEB on Hartree–Fock's levels": 20.6, "BEB on G₀W₀'s levels": 24.4}], "agreement": {"BEB on G₀W₀'s levels against BEB on Hartree–Fock's levels": {"on_each_member's_sign": {"agree": 3, "disagree": 0}, "on_each_pair's_order": {"agree": 3, "disagree": 0}, "mean_difference": 3.73, "mean_absolute_difference_as_percent_of_the_mean_size": 19.7, "mean_absolute_difference_in_changes_between_members_as_percent_of_their_mean_size": 6.7}}}, {"quantity": "the mean static electronic polarisability, in Å³", "methods_and_checks": ["ωB97M-V without its VV10 term, in PySCF, with all electrons in x2c-TZVPPall and diffuse functions. The polarisability is the electronic part alone, from the dipole in small static fields. The check that follows covers only the members that are marked as within it. On 16 measured polarisabilities (of hydrides, halides, three metallocenes and OsO4), ωB97M-V is off by a mean of 0.31 Å³ (3.6%), which passes the limit of 6% that was set beforehand, as do its trends."], "members": [{"member": "IrCp", "ωB97M-V": 15.4}, {"member": "IrCp(CO)", "note": "The singlet of IrCp(CO) lies too close to its triplet to be sure of its spin.", "ωB97M-V": 16.0}, {"member": "IrCp(CO)2", "ωB97M-V": 17.3}]}]}